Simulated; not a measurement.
{"formula": "Ho2Ni2Al", "space_group": "Immm", "property": "Bader charges", "method": {"name": "r²SCAN, with Bader's analysis of the density", "program": "our DFT code", "known_error": "In our tests on ten compounds of lanthanides with 4f in the core, our DFT code's charge on the lanthanide was 0.03 to 0.08 e higher than VASP's, and no other element's differed by more."}, "notes": ["A Bader charge is not an oxidation state: in a salt it's usually smaller, and in an alloy it also counts how the atoms share the space.", "Our own script averages the atoms' charges, and gives any maximum of the density on a bond between two like atoms of a non-metal or metalloid to those atoms.", "Electrons between the atoms, as in an electride, count as an atom's unless the density has a maximum there.", "The remaining notes are on the crystal's structure and ground state.", "Ho is calculated as trivalent, with its 4f electrons held in the core, so their moment and levels are left out. Its PAW file is pslibrary's, regenerated with an added f projector that was set by agreement with VASP."], "caution": "The crystal's structure or ground state is in some doubt; see the notes after the results.", "values": {"mean_charges_e": {"Ho": 1.37, "Ni": -1.57, "Al": 0.4}, "mean_basin_volumes_Å3": {"Ho": 17.0, "Ni": 20.6, "Al": 15.6}}, "structure": {"cell": {"a": 4.148, "b": 5.338, "c": 8.211}, "sites": [["Ho", "4i", 0, 0, 0.2977], ["Ni", "4g", 0, 0.2665, 0], ["Al", "2b", 0, 0.5, 0.5]], "relaxed_in": "r²SCAN", "starting_structure": "a calculated one from the Materials Project"}, "ground_state": {"method": "r²SCAN", "program": "our DFT code", "energy_above_hull_meV_per_atom": 0, "magnetic_order_without_4f_moments": "none"}, "notes_on_the_results": {"notes": ["The remaining notes are on the crystal's structure and ground state.", "Learned potentials relaxed some other structures of this formula and put them higher, and DFT didn't calculate them, so one may still be lower."]}, "run_times": {"this_property": ["Our DFT code, r²SCAN single point with Bader charges (5 atoms, 1,152 k-points): 24 s on 4 vCPUs (AMD EPYC)."]}}